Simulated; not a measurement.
{"formula": "Ba2NCl", "space_group": "R-3m", "property": "surface energy and band edges", "of": {"face": "(0 0 0 1)", "termination": "half a plane of Cl, with Ba at 2.32 Å beneath it as cut"}, "method": {"name": "r²SCAN+rVV10 on a slab, with HSE06 for the band edges that are marked so", "program": "dft", "known_error": "In our tests on ten faces, ionisation energies were on average 0.4 eV off in HSE06 and 0.8 in r²SCAN, and up to 1.1 and 1.7 too low (MgO), and seven faces' affinities 0.3 and 0.4 eV off on average, and up to 0.9 and 1.2; the surface energy is untested."}, "notes": ["The cut leaves half of one plane on each side, and a face that ends in a whole plane can have very different values.", "The cut breaks 20.9 Ba–Cl (3.30 Å) bonds per nm², for the two new faces together.", "The slab is bare and stoichiometric. A learned potential (PET-OMat) chose its cut and starting positions, from which r²SCAN+rVV10 relaxed it, with its middle held. A reconstruction may have been missed.", "The remaining notes are on the crystal's structure and ground state.", "The gap in r²SCAN+rVV10 is typically 20 to 30% too narrow, by our tests."], "structure": {"cell": {"a": 4.075, "c": 22.747}, "sites": [["Ba", "6c", 0, 0, 0.2686], ["N", "3a", 0, 0, 0], ["Cl", "3b", 0, 0, 0.5]], "relaxed_in": "r²SCAN+rVV10", "starting_structure": "a calculated one from the Materials Project", "slab": {"atoms": 24, "thickness_A": 22.7, "surface_cell": {"a": 4.08, "b": 7.06, "gamma": 90.0}}}, "values": {"surface_energy_J_per_m2": 0.62, "ionisation_energy_eV": 4.66, "electron_affinity_eV": 3.5, "ionisation_energy_hse06_eV": 5.07, "electron_affinity_hse06_eV": 3.18, "gap_at_face_eV": 1.17, "tensile_surface_stress_averaged_over_directions_N_per_m": 0.0, "outer_atoms_move_out_from_slab_middle_A": {"Cl": -0.28}}, "ground_state": {"method": "r²SCAN+rVV10", "program": "dft", "energy_above_hull_meV_per_atom": 0, "magnetic_order": "none"}, "run_times": {"this_property": ["The learned potential PET-OMat, first guess at the structure, which DFT may not use (4 atoms): 11 s on 4 vCPUs (AMD EPYC).", "The learned potential PET-OMat, screening and relaxations of candidate slabs, 3 runs (at most 128 atoms): from 38 s (1 face) to 2.5 min (13 faces) on 16 vCPUs, summing to 4.0 min.", "r²SCAN+rVV10 relaxation in a fixed cell, 6 runs (cell with vacuum, 5 steps): from 13 s (16 atoms, 12 k-points) to 37 s (48 atoms, 6 k-points) on 16 vCPUs (AMD EPYC), summing to 2.2 min.", "r²SCAN+rVV10 single point, 7 runs: from 10 s (4 atoms, 135 k-points) to 27 s (20 atoms, 15 k-points, cell with vacuum) on 4 vCPUs (AMD EPYC), summing to 1.8 min.", "r²SCAN+rVV10 single point, 5 runs (cell with vacuum): from 11 s (24 atoms, 15 k-points) to 26 s (48 atoms, 9 k-points) on 16 vCPUs (AMD EPYC), summing to 84 s.", "r²SCAN+rVV10 single point with band energies, 3 runs (cell with vacuum): from 23 s (24 atoms, 15 k-points, bands at 26 k-points) to 58 s (48 atoms, 9 k-points, bands at 20 k-points) on 16 vCPUs (AMD EPYC), summing to 1.8 min.", "r²SCAN+rVV10 single point with band energies, 2 runs (4 atoms, bands at 1 k-point): 5 s (64 k-points) and 6 s (196 k-points) on 4 vCPUs (AMD EPYC).", "HSE06 single point with band energies (4 atoms, 196 k-points, bands at 1 k-point): 11 s on 16 vCPUs (AMD EPYC).", "HSE06 single point, 3 runs (cell with vacuum): from 20 s (16 atoms, 6 k-points) to 51 s (32 atoms, 4 k-points) on 16 vCPUs (AMD EPYC), summing to 93 s.", "Together these used 3.1 vCPU-hours.", "These runs were for 3 cuts of its faces together."]}}